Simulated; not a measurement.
{"formula": "SmScGe2O7", "space_group": "C2", "property": "refractive index and optical absorption", "method": {"name": "r²SCAN by independent particles, moved to HSE06's gap, without excitons, local fields, phonons or spin–orbit coupling", "program": "our DFT code", "known_error": "We have no test with 4f electrons held in the core, and in our tests on 54 other crystals with direct gaps over 1.2 eV, it missed the refractive index measured below the gap by 3% on average."}, "notes": ["The 4f electrons of Sm are held in the core, so every transition from or to them is missing, and the real crystal can absorb light below these onsets.", "The remaining notes are on the crystal's structure and ground state.", "Sm is calculated as trivalent, with its 4f electrons held in the core, so their moment and levels are left out. Its PAW file is pslibrary's, regenerated with an added f projector that was set by agreement with VASP.", "Sm's empty 4f level may really lie below the conduction band, and narrow the gap.", "The gap in r²SCAN is usually too narrow, unless a real 4f level lies inside it."], "values": {"refractive_index_at_long_wavelengths": 1.82, "electronic_permittivity": 3.3, "refractive_index_at_589_nm": 1.84, "refractive_index_at_589_nm_by_polarisation": {"at 11° from c": 1.81, "along b": 1.85, "at 21° from a": 1.87}, "birefringence_at_long_wavelengths": 0.053, "birefringence_at_589_nm": 0.055, "abbe_number": 48, "onset_of_direct_absorption_at_1_per_μm_eV": 5.86, "onset_above_band_gap_eV": 0.08, "onset_of_direct_absorption_at_10_per_μm_eV": 6.73, "direct_absorption_at_589_nm_per_μm": 0, "efficiency_of_an_ideal_solar_cell_0.5_μm_thick_by_direct_absorption_percent": 0.0}, "structure": {"cell": {"a": 6.935, "b": 8.843, "c": 4.867, "beta": 100.69}, "sites": [["Sm", "2a", 0, 0, 0], ["Sc", "2a", 0, 0.602, 0], ["Ge", "4c", 0.2264, 0.2849, 0.4188], ["O", "2b", 0, 0.2192, 0.5], ["O", "4c", 0.1075, 0.7924, 0.2673], ["O", "4c", 0.2077, 0.451, 0.2218], ["O", "4c", 0.2306, 0.6314, 0.7887]], "relaxed_in": "r²SCAN", "starting_structure": "a calculated one from the Alexandria database"}, "ground_state": {"method": "r²SCAN", "program": "our DFT code", "energy_above_hull_meV_per_atom": 3, "magnetic_order_without_4f_moments": "none"}, "notes_on_the_results": {"notes": ["Every transition is moved up by 1.12 eV, which makes the least direct gap 5.78 eV, as in HSE06. That is also its band gap.", "The transition across r²SCAN's least direct gap, at Γ, is allowed: its Kane energy 2|p|²/m is 1.60 eV, as a mean over polarisations.", "Some polarisation reaches 1 per μm at 5.79 eV, and at 6.31 eV all of them do, a spread of 0.52 eV. The first polarisation lies at 37° from c and the last along b, 90° apart.", "Up to 13 eV, the mean ε₂, smoothed by 0.1 eV, has peaks of 3.9 at 7.7 eV, 4.4 at 8.9 eV and 4.1 at 10.6 eV.", "The onsets share the error of HSE06's gap. In our tests on crystals other than halides to which it gave 4 to 6 eV, HSE06 missed 14 measured band gaps by 0.4 eV on average, nearly always too narrow, and 28 edges of absorption by as much, either way."]}, "run_times": {"this_property": ["Our DFT code, HSE06 single point with band energies (11 atoms, 36 k-points, bands at 4 k-points): 54 s on 16 vCPUs (Intel Xeon).", "Our DFT code, r²SCAN single point with independent-particle optics (11 atoms, 120 k-points, 60-point k-mesh for the optics, 89 bands, k·p interpolation between the k-points): 73 s on 4 vCPUs (Intel Xeon).", "Our DFT code, r²SCAN single point with independent-particle optics (11 atoms, 120 k-points, 1 k-point for the optics, 31 empty bands): 41 s on 4 vCPUs (Intel Xeon).", "Together these used 22 vCPU-minutes."]}}